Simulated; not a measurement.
{"formula": "FeRh5Al6", "space_group": "Immm", "property": "orbital make-up of the electronic states", "method": {"name": "r²SCAN, with Löwdin's projections of the states", "program": "our DFT code", "known_error": "In our tests on 61 crystals, our DFT code and VASP agreed within 0.05 eV on a centre and 1 point on a share nine times in ten, but another choice of orbitals often changes a share by 10 to 60% of itself, and typically moves a centre by 0.1 eV, or by 0.3 for an early metal's d and 0.7 for a metal's p."}, "notes": ["Our DFT code projects the states on free atoms' orbitals, made orthogonal by Löwdin's method, and our own script averages over energy, so counts and shares are approximate.", "A shell's centre is the mean energy of the middle 80% of its filled states, over all its element's atoms, and its marks are the means around their 10% and 90% points. Its count includes its share of the bonds, so a formally empty shell has one too.", "Energies are from the Fermi level, and states are counted down to −12 eV, or −17 for Al 3p. A shell may have gaps between its marks, so its centre is a mean and needn't be a level. Weight in a distant band can pull a mark far out, and the centre too.", "Densities of states are of both spins, and are converged to about 5%, except beside narrow peaks and in dips. Those at the Fermi level are averaged over about 0.1 eV, so beside a steep edge they take in its tail.", "The rest of the states lies in shells that aren't named, such as most elements' outer s, or in no orbital, as between the atoms. Most metals' empty p shells aren't projected on, so their neighbours' counts and shares take in part of that weight.", "The remaining notes are on the crystal's structure and ground state.", "r²SCAN puts the magnetic metals Cr, Fe and Co too low in energy beside many of their compounds, so one that has been made can seem unstable, most of all where that element is among its competing phases.", "r²SCAN can give a metal moments that are too large, or that the real one lacks, and can choose the wrong order."], "structure": {"cell": {"a": 4.179, "b": 5.914, "c": 12.537}, "sites": [["Fe", "2a", 0, 0, 0], ["Rh", "2d", 0.5, 0, 0.5], ["Rh", "4i", 0, 0, 0.3335], ["Rh", "4j", 0.5, 0, 0.1683], ["Al", "4h", 0, 0.2591, 0.5], ["Al", "8l", 0, 0.2451, 0.1629]], "relaxed_in": "r²SCAN", "starting_structure": "a calculated one from the Alexandria database"}, "values": {"filled_shells": {"Fe 3d": {"electrons_per_atom": 7.2, "centre_eV": -1.42, "lower_mark_eV": -3.6, "upper_mark_eV": -0.7}, "Rh 4d": {"electrons_per_atom": 8.5, "centre_eV": -3.37, "lower_mark_eV": -5.7, "upper_mark_eV": -1.6}, "Al 3p": {"electrons_per_atom": 2.1, "centre_eV": -4.48, "lower_mark_eV": -8.0, "upper_mark_eV": -1.4}}, "states_at_the_fermi_level_per_eV_per_atom": 0.18, "mean_states_per_eV_per_atom_in_ranges_from_the_fermi_level": {"−1.5 to 0 eV": 0.55, "−0.3 to 0 eV": 0.19, "0 to 0.3 eV": 0.15, "0 to 1.5 eV": 0.38}, "shares_at_the_fermi_level_percent": {"Rh 4d": 47, "Al 3p": 22, "Fe 3d": 21, "the rest": 10}, "states_at_the_fermi_level_per_eV_per_atom_of_its_element": {"Fe 3d": 0.45, "Rh 4d": 0.2, "Al 3p": 0.077}}, "ground_state": {"method": "r²SCAN", "program": "our DFT code", "energy_above_hull_meV_per_atom": 2, "magnetic_order": "antiferromagnetic"}, "notes_on_the_results": {"notes": ["Within 1.5 eV of the Fermi level the density of states, per eV and atom and averaged over about 0.1 eV, is highest (1.00) at −0.95 eV. Within 1.5 eV of the Fermi level it is lowest (0.14) at +0.15 eV."]}, "run_times": {"this_property": ["Our DFT code, r²SCAN single point with density of states (24 atoms, 180 k-points, 1,210-point k-mesh for the density of states, spin-polarised): 2.8 min on 16 vCPUs (AMD EPYC)."]}}